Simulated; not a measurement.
{"formula": "Pb2(SeO4)F2", "space_group": "C2/c", "property": "dielectric response", "method": {"name": "r²SCAN perturbation theory, at 0 K", "program": "dft", "known_error": "In our tests of r²SCAN on salts of Pb or Bi, without spin–orbit coupling, the static permittivity was typically 17% from the measured one and up to 68% (12 crystals), and no electronic permittivity under 10 was compared with a measurement."}, "notes": ["The indices and the reflectance, at normal incidence, hold well below the gap and above the vibrations, and the polarisability is by Clausius and Mossotti's relation. A single permittivity is a mean over directions, and the single index and the reflectance follow from the mean electronic permittivity. The principal indices are listed lowest first, and the birefringence is their spread.", "Tensors have x along a and y in the plane of a and b, and a Born tensor is that of the atom at its site's listed position, with a row for each direction of the field. An element's sites are numbered in the structure's order.", "The listed frequencies are harmonic, at Γ and transverse, with each degenerate set given once. Stability away from Γ wasn't calculated.", "The remaining notes are on the crystal's structure and ground state.", "The gap in r²SCAN is typically 20 to 30% too narrow, by our tests.", "With spin–orbit coupling a gap in r²SCAN is usually too narrow, so it needn't be nearer the real one than the gap without."], "values": {"static_permittivity": 28.1, "electronic_permittivity": 3.76, "ionic_permittivity": 24.3, "refractive_index": 1.94, "principal_refractive_indices": [1.932, 1.932, 1.952], "birefringence": 0.02, "reflectance_below_the_gap": 0.102, "electronic_polarisability_Å3_per_formula_unit": 15.6, "static_permittivity_tensor": [[23.5, 0, -7.6], [0, 24.6, 0], [-7.6, 0, 36.1]], "electronic_permittivity_tensor": [[3.79, 0, 0.04], [0, 3.73, 0], [0.04, 0, 3.75]], "born_charges_e": [{"site": "Pb", "mean": 3.45, "tensor": [[3.51, -0.14, 0.03], [-0.07, 3.36, -0.24], [0.07, 0.04, 3.47]]}, {"site": "Se", "mean": 3.8, "tensor": [[3.24, 0, -0.14], [0, 4.19, 0], [-0.28, 0, 3.96]]}, {"site": "O1", "mean": -1.87, "tensor": [[-1.68, -0.18, 0], [-0.2, -1.8, 0.88], [0.03, 1.0, -2.12]]}, {"site": "O2", "mean": -1.74, "tensor": [[-1.92, 0.72, -0.13], [0.72, -1.78, 0.28], [-0.1, 0.21, -1.52]]}, {"site": "F", "mean": -1.74, "tensor": [[-1.53, -0.38, 0.17], [-0.27, -1.88, -0.14], [0.14, -0.03, -1.81]]}], "infrared_active_frequencies_cm-1": [39, 40, 78, 82, 88, 103, 111, 133, 147, 168, 170, 188, 209, 234, 261, 329, 369, 390, 391, 438, 791, 818, 833, 864], "permittivity_that_each_adds": [1.18, 5.75, 4.2, 3.62, 3.58, 1.38, 0.47, 0.48, 0.05, 0.35, 0.65, 0.86, 0.35, 0.22, 0.37, 0.01, 0.13, 0.0, 0.15, 0.1, 0.15, 0.1, 0.05, 0.1], "other_optical_frequencies_cm-1": [48, 50, 62, 63, 81, 86, 96, 103, 120, 126, 129, 155, 168, 201, 218, 226, 247, 268, 348, 354, 378, 421, 428, 813, 833, 839, 853], "highest_polar_longitudinal_frequency_cm-1": 900}, "structure": {"cell": {"a": 14.172, "b": 4.613, "c": 8.825, "beta": 108.74}, "sites": [["Pb", "8f", 0.1606, 0.0108, 0.0781], ["Se", "4e", 0, 0.4592, 0.25], ["O", "8f", 0.0072, 0.2448, 0.4043], ["O", "8f", 0.1016, 0.3431, 0.7922], ["F", "8f", 0.2472, 0.4508, 0.6198]], "relaxed_in": "r²SCAN", "starting_structure": "a calculated one from the Open Quantum Materials Database"}, "ground_state": {"method": "r²SCAN", "program": "dft", "energy_above_hull_meV_per_atom": 0, "magnetic_order": "none"}, "notes_on_the_results": {"notes": ["Of the 24.3 that the ions add to the mean permittivity, 5.75 comes from the vibration at 40 cm⁻¹ (kinetic energy 77% Pb, 11% O and 10% Se), 4.20 from that at 78 cm⁻¹ (47% Pb, 26% O and 24% Se) and 3.62 from that at 82 cm⁻¹ (35% Pb, 35% O and 30% Se). The lowest vibration that adds 0.1 or more is at 39 cm⁻¹ (92% Pb), and adds 1.18. The polar vibrations' mean frequency, weighted by what each adds and taken over inverse squares, is 62 cm⁻¹.", "The lowest optical vibration's kinetic energy is 92% Pb, and the highest one's 77% O and 23% Se.", "The structure's symmetry forbids piezoelectricity."]}, "run_times": {"this_property": ["r²SCAN DFPT Γ-point phonons, permittivity and Born charges with their ground state (18 atoms, 36 k-points, further k-points of its own for the field's response): 34 s on 16 vCPUs (AMD EPYC)."]}}